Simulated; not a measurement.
{"formula": "Ba2BiSbSe5", "space_group": "Cmc2_1", "property": "Bader charges", "method": {"name": "r²SCAN+rVV10, with Bader's analysis of the density", "program": "our DFT code", "known_error": "In our tests on over 100 crystals, our DFT code's and VASP's mean charges of an element differed by 0.01 e in the median, and by about 0.3 e at most, in perchlorates, where our DFT code's match a calculation with all the electrons."}, "notes": ["Sites are numbered by element in the order of the structure's list, and are given only where an element's atoms differ by 0.05 e or more.", "A Bader charge is not an oxidation state: in a salt it's usually smaller, and in an alloy it also counts how the atoms share the space.", "Our own script averages the atoms' charges, and gives any maximum of the density on a bond between two like atoms of a non-metal or metalloid to those atoms.", "Electrons between the atoms, as in an electride, count as an atom's unless the density has a maximum there.", "The values leave out spin–orbit coupling."], "caution": "The crystal's structure or ground state is in some doubt; see the notes after the results.", "values": {"mean_charges_e": {"Ba": 1.46, "Bi": 1.14, "Sb": 0.94, "Se": -1.0}, "charges_of_unlike_sites_e": {"Se1": -0.82, "Se2": -1.03, "Se3": -0.93, "Se4": -1.15, "Se5": -1.07}, "mean_basin_volumes_Å3": {"Ba": 27.7, "Bi": 24.7, "Sb": 25.7, "Se": 34.7}}, "structure": {"cell": {"a": 4.45, "b": 18.702, "c": 13.421}, "sites": [["Ba", "4a", 0, 0.105, 0], ["Ba", "4a", 0, 0.1347, 0.3717], ["Bi", "4a", 0, 0.2168, 0.6554], ["Sb", "4a", 0, 0.4586, 0.229], ["Se", "4a", 0, 0.0612, 0.6101], ["Se", "4a", 0, 0.2768, 0.014], ["Se", "4a", 0, 0.3252, 0.3067], ["Se", "4a", 0, 0.3669, 0.6845], ["Se", "4a", 0, 0.4914, 0.9186]], "relaxed_in": "r²SCAN+rVV10", "starting_structure": "a calculated one from the Alexandria database"}, "ground_state": {"method": "r²SCAN+rVV10", "program": "our DFT code", "energy_above_hull_meV_per_atom": 49, "magnetic_order": "none"}, "notes_on_the_results": {"notes": ["The remaining notes are on the crystal's structure and ground state.", "The ground state's bands, in r²SCAN+rVV10, touch or overlap only slightly, and that functional can close a real gap.", "Spin–orbit coupling takes the ground state's density of states at the Fermi level from 0.02 to 0.10 per eV per atom."]}, "run_times": {"this_property": ["Our DFT code, r²SCAN+rVV10 single point with Bader charges (18 atoms, 180 k-points): 53 s on 16 vCPUs (AMD EPYC)."]}}